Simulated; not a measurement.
{"material": "amorphous SiO₂/largely crystalline HfO₂ with an oxide layer of 50% Ag and 50% V", "family": "dipole layers between amorphous silica and largely crystalline hafnia", "design": {"dopant": "Ag", "codopant": "V", "share": 50}, "added_cations_1e14_per_cm2": {"Ag": 3.63, "V": 3.63}, "method": "Learned potentials made this structure. NEP89 quenched the two films, and PET-MAD relaxed them, and then, with every mass set to 25 u, melted the middle of the stack at 5000 K, held it at 3200 K for 4.5 ps, cooled it to 1400 K in 9 ps and then to 100 K, and relaxed it. r²SCAN at 500 eV (PAW, Γ point, dipole correction) then relaxed it for up to 12 steps, towards 0.12 eV/Å. Atoms tagged 0 stayed where the potentials put them, and those tagged 2 moved as one body. The undoped stacks' and crystalline oxides' values were calculated beforehand in the DFT code, with the same PAW files. A threshold shift is the vacuum step of a blank, which is the same stack with a layer of HfO₂, less this stack's.", "check_against_measurements": "This method missed its check: for six elements, differences between mean shifts were 0.32 V off, where 0.25 was allowed and predicting no change gives 0.44. That supports a large change's direction, and not its size. The other quantities are unchecked. No measured shift was compared for Ag. No measured shift was compared for V.", "limits": "There is no silicon channel, gate metal or fixed charge, and the layer was put at the interface by hand. The potentials have no explicit long-range electrostatics. PET-MAD's energies favour large dipoles more than r²SCAN's do, so it probably exaggerates differences between layers. The slab's free faces can set its gap. The melt's height is fixed by an assumed volume for each oxide, which the added thickness mostly repeats.", "note": "This is one small glass. Its step scatters from glass to glass by 0.6 to 1.2 V, depending on the layer, so only the mean of many is a prediction. A state's shares are as the DFT code divides it among the atoms, and another division would give other shares.", "zero_of_the_shifts": "The blank only adds HfO₂ to HfO₂, which should shift nothing, yet its vacuum step lies 0.26 ± 0.05 V from that of the stack with no layer, for an unknown cause. So the zero of these shifts is unsure by about that much, and those from the blank were mostly more negative than the measured ones.", "threshold_shift_of_all_cells_V": {"mean": -0.588, "standard_error": 0.077, "cells": 123, "mean_from_the_stack_with_no_layer": -0.32}, "r2SCAN": {"vacuum_step_hafnia_less_silica_eV": -1.361, "slab_gap_eV": 1.73, "highest_filled_state_shares": {"Si": 0.01, "O": 0.42, "Hf": 0.01, "Ag": 0.54, "V": 0.02}, "lowest_empty_state_shares": {"Si": 0.0, "O": 0.22, "Hf": 0.04, "Ag": 0.0, "V": 0.74}, "threshold_shift_V": 0.74, "largest_force_left_eV_per_angstrom": 0.08, "dopants": {"Ag": {"effective_coordination_number": 3.22, "oxygen_bond_angstrom": 2.357, "share_of_its_oxygens_on_Si": 0.62, "share_of_its_oxygens_on_Hf": 0.46}, "V": {"effective_coordination_number": 3.9, "oxygen_bond_angstrom": 1.733, "share_of_its_oxygens_on_Si": 0.39, "share_of_its_oxygens_on_Hf": 0.5}}, "Si_O_Si_bridges": 42, "oxygens_on_one_Si": 13, "O_O_bonds": 0}, "structure_from_the_learned_potentials": {"cell_angstrom": [10.5, 10.5, 30.0], "elements": "Si O O Si Si O O O O Si O O O Si O Si O Si O O O O Si O Si Si Si Si O O Si O O O Si Si Si Si O O O O Si O O O Si O O O O O O O O Si O O O O O O O O O Si O Si O Si O Si O O O Hf O O Hf O Hf Hf Hf O O Hf Hf O Hf O O O Hf O Hf O O O O O Hf Hf O O Hf O Hf O O O O O O Hf Hf O O Hf O O O O O Hf O Hf O O O Hf O Hf O O O Hf Hf O O Hf O O O O Ag O O O V V O O O Ag O Ag O O V V Ag O O O", "tags": "01111010111010101101110001110011001101001000010100111111110111100010000121221121212121122221121111212221221111211112212212112222221221121211212111111111111111111111", "positions_angstrom": [[6.169, 8.598, 8.853], [0.934, 10.448, 11.996], [10.034, 3.225, 9.992], [9.995, 10.061, 11.345], [9.336, 5.552, 15.622], [3.147, 6.063, 7.094], [3.654, 5.329, 10.783], [7.966, 6.501, 6.351], [5.579, 8.022, 10.245], [8.175, 8.784, 13.387], [10.038, 2.259, 14.669], [3.481, 0.656, 8.514], [5.949, 7.794, 16.593], [1.668, 5.991, 7.784], [6.816, 8.272, 12.764], [1.436, 3.488, 6.485], [2.944, 9.284, 13.33], [2.232, 0.224, 13.017], [7.749, 8.847, 9.045], [1.662, 4.109, 14.293], [5.24, 0.942, 10.52], [2.147, 7.275, 11.862], [9.06, 3.06, 6.831], [9.16, 4.525, 7.475], [2.323, 1.757, 8.702], [0.97, 3.471, 10.833], [4.738, 4.74, 11.843], [2.245, 6.127, 10.752], [2.502, 4.258, 5.472], [5.231, 5.897, 5.694], [8.746, 7.838, 9.812], [9.735, 4.783, 14.24], [0.892, 1.212, 9.223], [1.892, 6.64, 9.264], [6.138, 7.291, 11.628], [0.208, 3.493, 13.874], [6.396, 6.218, 6.838], [3.208, 7.715, 13.041], [6.425, 4.864, 7.775], [9.197, 1.808, 7.864], [9.303, 7.764, 13.919], [5.918, 7.503, 7.694], [6.14, 3.351, 7.198], [2.119, 2.193, 7.149], [5.834, 2.175, 8.268], [2.305, 2.912, 9.973], [3.899, 4.96, 6.121], [4.652, 7.369, 12.47], [10.445, 3.09, 5.89], [4.702, 3.563, 6.449], [2.943, 6.834, 14.412], [3.33, 1.162, 12.243], [1.072, 5.052, 11.051], [0.496, 2.977, 12.328], [6.117, 5.586, 11.661], [4.885, 1.595, 11.972], [5.048, 3.186, 11.599], [9.251, 0.72, 10.424], [7.493, 2.953, 6.316], [4.119, 4.757, 13.353], [7.89, 7.031, 10.92], [9.992, 8.688, 10.448], [1.914, 0.966, 14.402], [9.209, 6.753, 8.682], [0.376, 6.528, 6.864], [5.028, 0.92, 8.932], [8.862, 9.943, 12.486], [9.854, 1.72, 9.346], [5.696, 10.062, 8.432], [9.309, 6.097, 7.234], [1.32, 4.409, 7.845], [1.02, 6.922, 17.204], [7.327, 10.064, 22.71], [9.738, 0.952, 17.519], [2.074, 2.328, 24.476], [5.578, 3.7, 23.0], [1.808, 8.256, 17.434], [2.137, 8.317, 20.713], [3.829, 6.283, 24.103], [0.33, 6.487, 18.664], [2.077, 3.698, 23.003], [2.298, 9.766, 18.715], [9.076, 8.95, 23.003], [5.391, 10.463, 17.162], [5.58, 5.138, 24.527], [7.47, 2.336, 20.378], [0.134, 7.732, 20.349], [7.326, 7.538, 22.519], [0.329, 6.285, 24.103], [0.324, 7.537, 22.519], [9.077, 7.579, 24.476], [5.602, 8.629, 20.958], [0.702, 1.21, 16.124], [5.579, 10.388, 24.526], [5.296, 4.619, 19.144], [7.833, 6.174, 15.498], [7.057, 8.976, 18.887], [9.09, 6.316, 20.522], [2.074, 7.578, 24.478], [3.829, 3.175, 18.712], [2.076, 8.949, 23.004], [7.329, 6.284, 24.102], [3.822, 7.537, 22.52], [9.21, 1.118, 20.298], [0.327, 1.035, 24.101], [0.327, 10.062, 22.713], [0.352, 2.313, 20.423], [5.763, 6.139, 20.39], [0.261, 9.397, 19.212], [10.329, 6.907, 16.011], [0.323, 2.286, 22.517], [6.911, 0.853, 19.188], [0.398, 3.792, 19.038], [9.131, 4.933, 19.003], [7.32, 7.523, 20.34], [9.077, 10.388, 24.527], [3.821, 2.286, 22.517], [2.142, 4.208, 18.057], [0.329, 4.814, 22.714], [2.078, 10.387, 24.527], [2.267, 0.393, 17.185], [5.574, 2.329, 24.472], [8.947, 8.783, 17.206], [4.011, 7.384, 20.353], [2.08, 5.136, 24.528], [3.828, 1.035, 24.101], [9.074, 2.329, 24.472], [3.828, 4.813, 22.713], [5.575, 7.579, 24.475], [9.078, 3.7, 23.001], [1.846, 1.0, 20.012], [7.328, 1.036, 24.099], [3.826, 10.062, 22.713], [9.117, 3.579, 20.867], [3.471, 5.689, 19.326], [5.577, 8.95, 23.002], [3.604, 2.095, 20.421], [7.323, 2.289, 22.516], [5.496, 3.167, 20.787], [8.893, 10.225, 18.779], [9.078, 5.138, 24.527], [8.944, 8.828, 20.835], [7.328, 4.815, 22.711], [2.105, 3.407, 20.945], [3.727, 1.828, 15.94], [3.808, 4.19, 15.892], [5.872, 1.188, 13.173], [9.386, 4.709, 16.986], [5.573, 10.002, 18.703], [6.783, 6.486, 16.91], [0.114, 9.768, 15.398], [1.558, 2.884, 16.803], [1.937, 5.682, 16.733], [5.609, 10.44, 14.972], [4.322, 0.427, 19.627], [8.002, 1.558, 13.857], [7.339, 3.859, 19.057], [5.664, 5.233, 17.297], [9.406, 8.694, 15.585], [3.064, 5.04, 14.703], [8.343, 4.812, 10.661], [4.159, 8.648, 18.794], [7.709, 6.515, 18.45], [7.912, 9.529, 14.845]]}, "structure_after_r2SCAN": {"cell_angstrom": [10.5, 10.5, 30.0], "elements": "Si O O Si Si O O O O Si O O O Si O Si O Si O O O O Si O Si Si Si Si O O Si O O O Si Si Si Si O O O O Si O O O Si O O O O O O O O Si O O O O O O O O O Si O Si O Si O Si O O O Hf O O Hf O Hf Hf Hf O O Hf Hf O Hf O O O Hf O Hf O O O O O Hf Hf O O Hf O Hf O O O O O O Hf Hf O O Hf O O O O O Hf O Hf O O O Hf O Hf O O O Hf Hf O O Hf O O O O Ag O O O V V O O O Ag O Ag O O V V Ag O O O", "tags": "01111010111010101101110001110011001101001000010100111111110111100010000121221121212121122221121111212221221111211112212212112222221221121211212111111111111111111111", "positions_angstrom": [[6.169, 8.598, 8.853], [0.964, 10.359, 11.912], [10.038, 3.231, 9.96], [10.006, 10.027, 11.295], [9.357, 5.301, 15.345], [3.147, 6.063, 7.094], [3.63, 5.31, 10.811], [7.966, 6.501, 6.351], [5.559, 8.004, 10.228], [8.153, 8.746, 13.286], [10.063, 2.084, 14.532], [3.481, 0.656, 8.514], [5.897, 7.368, 16.375], [1.668, 5.991, 7.784], [6.734, 8.328, 12.724], [1.436, 3.488, 6.485], [2.971, 9.217, 13.295], [2.264, 0.136, 12.906], [7.749, 8.847, 9.045], [1.717, 3.942, 14.157], [5.309, 0.94, 10.504], [2.103, 7.242, 11.855], [9.06, 3.06, 6.831], [9.16, 4.525, 7.475], [2.323, 1.757, 8.702], [0.998, 3.433, 10.757], [4.739, 4.738, 11.853], [2.218, 6.098, 10.748], [2.502, 4.258, 5.472], [5.231, 5.897, 5.694], [8.736, 7.828, 9.802], [9.779, 4.574, 13.95], [0.892, 1.212, 9.223], [1.892, 6.64, 9.264], [6.108, 7.278, 11.607], [0.285, 3.281, 13.724], [6.396, 6.218, 6.838], [3.182, 7.639, 13.027], [6.425, 4.864, 7.775], [9.197, 1.808, 7.864], [9.234, 7.634, 13.72], [5.918, 7.503, 7.694], [6.14, 3.351, 7.198], [2.119, 2.193, 7.149], [5.834, 2.175, 8.268], [2.347, 2.927, 9.913], [3.899, 4.96, 6.121], [4.625, 7.293, 12.453], [10.445, 3.09, 5.89], [4.702, 3.563, 6.449], [2.888, 6.726, 14.365], [3.356, 1.08, 12.14], [1.053, 5.007, 11.038], [0.61, 2.784, 12.199], [6.127, 5.572, 11.644], [4.889, 1.591, 11.926], [5.0, 3.181, 11.567], [9.258, 0.705, 10.41], [7.493, 2.953, 6.316], [4.194, 4.713, 13.397], [7.882, 7.06, 10.941], [10.004, 8.661, 10.404], [1.923, 0.902, 14.263], [9.209, 6.753, 8.682], [0.376, 6.528, 6.864], [5.028, 0.92, 8.932], [8.87, 9.915, 12.436], [9.854, 1.72, 9.346], [5.696, 10.062, 8.432], [9.309, 6.097, 7.234], [1.32, 4.409, 7.845], [1.01, 6.669, 16.916], [7.386, 9.666, 22.425], [9.775, 0.676, 17.382], [2.132, 1.93, 24.19], [5.637, 3.302, 22.715], [1.816, 7.987, 17.145], [2.2, 7.922, 20.441], [3.888, 5.885, 23.818], [0.348, 6.203, 18.363], [2.136, 3.3, 22.717], [2.351, 9.449, 18.443], [9.136, 8.552, 22.718], [5.462, 10.098, 16.936], [5.639, 4.74, 24.241], [7.54, 1.964, 20.11], [0.195, 7.386, 20.068], [7.385, 7.14, 22.233], [0.388, 5.887, 23.818], [0.383, 7.139, 22.233], [9.136, 7.181, 24.191], [5.655, 8.258, 20.661], [0.711, 0.967, 15.966], [5.638, 9.99, 24.24], [5.401, 4.233, 18.856], [7.85, 5.889, 15.194], [7.108, 8.593, 18.611], [9.147, 5.951, 20.237], [2.133, 7.18, 24.193], [3.907, 2.831, 18.447], [2.135, 8.551, 22.719], [7.388, 5.886, 23.817], [3.881, 7.139, 22.234], [9.278, 0.761, 20.099], [0.386, 0.637, 23.815], [0.386, 9.664, 22.427], [0.415, 1.976, 20.118], [5.813, 5.76, 20.112], [0.336, 9.079, 19.008], [10.337, 6.654, 15.715], [0.382, 1.888, 22.231], [6.991, 0.459, 18.964], [0.478, 3.517, 18.786], [9.196, 4.58, 18.718], [7.375, 7.134, 20.057], [9.136, 9.99, 24.241], [3.88, 1.888, 22.232], [2.252, 3.954, 17.79], [0.388, 4.416, 22.428], [2.137, 9.989, 24.242], [2.3, 0.127, 16.964], [5.634, 1.931, 24.186], [9.067, 8.439, 17.032], [4.066, 7.012, 20.066], [2.139, 4.738, 24.242], [3.887, 0.637, 23.816], [9.133, 1.931, 24.187], [3.886, 4.415, 22.428], [5.634, 7.181, 24.189], [9.136, 3.302, 22.715], [1.911, 0.664, 19.738], [7.387, 0.638, 23.814], [3.886, 9.664, 22.428], [9.181, 3.22, 20.585], [3.556, 5.352, 18.986], [5.636, 8.552, 22.717], [3.667, 1.738, 20.134], [7.382, 1.891, 22.23], [5.566, 2.805, 20.514], [8.935, 9.881, 18.589], [9.137, 4.74, 24.241], [8.981, 8.458, 20.547], [7.387, 4.417, 22.425], [2.167, 3.051, 20.665], [3.775, 1.63, 15.709], [3.735, 4.018, 15.893], [5.878, 1.214, 13.135], [9.422, 4.423, 16.684], [5.62, 9.597, 18.463], [6.817, 6.104, 16.631], [0.206, 9.514, 15.186], [1.585, 2.608, 16.614], [1.91, 5.423, 16.452], [5.671, 10.341, 14.8], [4.39, 0.064, 19.382], [7.989, 1.593, 13.756], [7.418, 3.477, 18.778], [5.808, 4.759, 16.989], [9.462, 8.481, 15.395], [3.04, 4.922, 14.686], [8.449, 4.848, 10.877], [4.195, 8.287, 18.513], [7.74, 6.152, 18.169], [7.981, 9.417, 14.791]]}, "run_times": ["melt and quench of 2 cells with the learned potential PET-MAD, 64 runs (164 atoms): 2,254 to 5,257 s each on 4 vCPUs (AMD EPYC, Intel Xeon).", "r²SCAN relaxation, 126 runs (164 atoms): 85 to 1,202 s each on 16 vCPUs (AMD EPYC, Intel Xeon).", "HSE06 single point, 4 runs (164 atoms): 884 to 1,703 s each on 16 vCPUs (Intel Xeon)."]}